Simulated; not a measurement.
{"property": "core-level binding energies and their shifts (XPS)", "surface": "bare monoclinic ZrO₂(-111)", "species": "MeSH (methanethiol), adsorbed whole. Its S is bonded to 1 Zr of the surface. It donates 1 hydrogen bond.", "structure_from": "r²SCAN+rVV10 in our DFT code relaxed it, after a search with a learned potential. It's the lowest structure found in which the adsorbate stays whole, but the search also met a lower product of a reaction. In that functional it lies at -1.05 eV from the clean slab and the free adsorbate.", "series": ["Core levels after adsorption of H2S and the thiols, RSH, on bare monoclinic ZrO₂(-111), changing the group R", "Core levels after adsorption of MeSH on bare oxides, changing the oxide"], "slab": "The slab was cut from the bulk crystal, with 3 trilayers, of which the lowest is held. Its back is bare and relaxed. Here its cell has 72 O, 36 Zr, C, S and 4 H in all, on 1.33 nm², which makes 0.75 of the added species per nm².", "definition": "A binding energy is the energy that takes one electron out of that atom's core shell, with the other electrons relaxed and the nuclei held, as in the main line of an X-ray photoelectron spectrum (XPS). It counts from the clean face's vacuum level, with the substrate's own lines held where they are on the clean face, as spectra are aligned in practice. A measured spectrum counts from the sample's Fermi level, and so lies several eV lower, so it's the distances between the lines here, the substrate's included, that compare with one. A shift is this line less the other, so that a positive one is a higher binding energy. Its initial-state part is the change in the depth of the shell's Kohn–Sham level without a hole, and its final-state part is the rest, which is negative where the hole is better screened. Satellites, multiplets and vibrations are left out.", "method": "Plane-wave PAW DFT in VASP 6.6.1, in r²SCAN, HSE06 and PBEsol, all on that one structure, with a cutoff of 450 eV, real-space projectors, Gaussian smearing of 0.05 eV, the Γ point, and the Coulomb kernel cut off across the vacuum. The PAW files are O, Zr_sv, C, S_GW and H. Each energy is the difference of two self-consistent total energies, with and without the hole (ΔSCF). The hole is spherical and has no spin, and the rest of the core is frozen. The runs have no spin. The electron leaves the slab. Our own classical correction turns the thin slab, with a hole in every cell, into a thick solid with one hole. It treats the hole as a charge in a layered dielectric (after Komsa and Pasquarello, Phys. Rev. Lett. 110, 095505, 2013), whose permittivity is the slab's own answer to a field in r²SCAN. With a hole the bands' fillings are held, with few or no empty bands, so VASP's warnings of too few bands and of their order are expected. The energy is minimised until a step gains under 3 meV, or for at most 16 steps (twice, if those still gain over 30), in PBEsol from the ground state's orbitals, and then in each other functional from the last one's. That aims at the state which grows out of the ground state, though where the hole pulls an empty level down, electrons can drift into it. Charges are Bader's, from critic2, and count the hole's own. They're only a rough guide to a shift, since a hole makes its atom's basin swell, and the border between two atoms of one element moves easily. So a species' gain of Bader electrons overstates what the hole draws from the slab, most of all where its atom is bonded to the surface. A bond here is a distance within about 0.4 Å of the sum of two covalent radii.", "scale": "The calculation gives only differences, so each functional is made to match one measured line of each element, which no shift depends on: S 2p3/2 at 170.2 eV in H2S gas (as given by Jolly, 1980); C 1s at 290.84 eV in CH4 gas (as given by Wang and Chong, 2025); Zr 3d5/2 at 178.8 eV from the Fermi level in zirconium (as given by the X-Ray Data Booklet), with HSE06 made to match r²SCAN on ZrCl4 gas instead; O 1s at 539.9 eV in H2O gas (as given by Ozaki et al., 2016). ", "known_errors": "Our lab check was on OH, water and small molecules on oxides, half of them on TiO₂. r²SCAN missed 14 measured shifts between two lines of one element in one sample by 0.30 eV on average, or 11% of their mean size (HSE06 by 0.31 eV and PBEsol by 0.29 eV), and by 1.1 at most, and had the right sign in 14 of the 14 of 0.2 eV or more. It missed 4 distances between lines of unlike elements by 0.34 eV on average, or 0.16% (HSE06 by 0.26 eV and PBEsol by 0.53 eV), and by 0.5 at most. That met our own marks. It had no case like this one, with such a species on this sort of substrate, so these values' errors may be larger. A transition metal's own line in a compound is less sure: r²SCAN missed 6 measured shifts of Ti, Cr, Fe and Co between gases by 0.45 eV on average, or 18% (HSE06 by 0.30 eV). The scale of Zr is set in a metallic crystal, and carries over to other materials less well. On such scales r²SCAN's binding energies of gases were off from measurements by -0.1 to +0.1 eV for Sn, -1.2 to -0.3 eV for Ti, -1.1 to -0.3 eV for Cr, +0.3 to +0.4 eV for Fe and +0.2 to +0.9 eV for Co (at most 0.3%), and no other element was tested. A distance between such a line and another element's has that error too, and shifts between like compounds should be surer. On the molecules by which we chose the PAW files, r²SCAN's shifts differed on average from those of all-electron PySCF, whose whole core relaxes, by 0.29 eV for S (6%; 6 molecules; 0.05 eV in the final-state part alone), 0.05 eV for C (1%; 10 molecules; 0.03 eV in the final-state part alone), 0.05 eV for Zr (2%; 4 molecules; 0.05 eV in the final-state part alone) and 0.03 eV for O (2%; 8 molecules; 0.05 eV in the final-state part alone). In tests on a few insulators and semiconductors, a line moved by 0.03 eV on average and 0.16 at most with the holes twice as far apart, at the same coverage (21 holes, in PBEsol); by 0.03 eV on average and 0.10 at most with a thicker slab (9 holes, in PBEsol); by 0.01 eV on average and 0.08 at most with a finer k-mesh (15 holes, in PBEsol); by 0.03 eV on average and 0.13 at most with a cutoff of 600 eV and exact projectors (9 holes, in r²SCAN). Between our thin slabs of one compound, the distance of the substrate's own lines from each other varies by up to about 0.4 eV (0.7 in SrTiO₃). No shift of a surface species from a free molecule was checked against measurements, and such a one also has the error of the face's vacuum level. The lines are for this coverage, and include the field of the species in the other cells. In three PBEsol tests outside metals, a quarter of the coverage moved a line by 0.14 to 0.37 eV, or 14 to 27% of the species' change to the vacuum level. A line also depends on its structure: bonds 0.02 Å shorter moved one molecule's Hf 4f by 0.22 eV.", "substrate": {"about": "Its own lines are of a hole on one atom near the clean slab's middle, which is only 4 Å under its outermost atoms, moved by their initial-state shifts to the mean of that element's atoms there.", "binding_energy_eV": {"Zr 3d5/2": {"r²SCAN": 186.73, "HSE06": 186.76, "PBEsol": 186.43}, "O 1s": {"r²SCAN": 535.15, "HSE06": 535.18, "PBEsol": 535.34}}, "standard_deviation_of_those_atoms'_levels_in_r²SCAN_eV": {"Zr": 0.09, "O": 0.29}, "electronic_permittivity_in_the_slab's_middle_in_r²SCAN": 4.9, "change_of_the_vacuum_level_from_the_clean_face's_in_r²SCAN_eV": -0.26}, "lines": [{"line": "S 2p3/2", "atom": "S1", "which_is": "S in MeSH, bonded to H and C, and to Zr of the surface", "atoms_like_it_with_itself": 1, "bond_lengths_ang": {"H": [1.37], "C": [1.81], "surface Zr": [2.81]}, "hydrogen_bonds": ["donated to O, 1.90 Å from the H"], "height_over_the_clean_face's_outermost_heavy_atom_ang": 1.6, "binding_energy_eV": {"r²SCAN": 168.55, "HSE06": 168.62, "PBEsol": 168.56}, "shifts": [{"from": "free MeSH's S bonded to H and C", "eV": {"r²SCAN": -0.91, "HSE06": -0.85, "PBEsol": -0.95}, "initial-state_part_in_r²SCAN_eV": 0.9, "final-state_part_in_r²SCAN_eV": -1.81}], "in_r²SCAN": {"bader_charge_without_and_with_the_hole_e": [-0.16, -0.12], "species'_gain_of_bader_electrons_with_the_hole": 0.24, "correction_for_the_hole's_images_already_included_eV": 2.52}}, {"line": "C 1s", "atom": "C2", "which_is": "C in MeSH, bonded to 3 H and S", "atoms_like_it_with_itself": 1, "bond_lengths_ang": {"H": [1.09, 1.09, 1.09], "S": [1.81]}, "height_over_the_clean_face's_outermost_heavy_atom_ang": 1.9, "binding_energy_eV": {"r²SCAN": 290.88, "HSE06": 290.92, "PBEsol": 290.8}, "shifts": [{"from": "free MeSH's C bonded to 3 H and S", "eV": {"r²SCAN": -0.73, "HSE06": -0.67, "PBEsol": -0.8}, "initial-state_part_in_r²SCAN_eV": 0.77, "final-state_part_in_r²SCAN_eV": -1.5}], "in_r²SCAN": {"bader_charge_without_and_with_the_hole_e": [-0.07, -1.12], "species'_gain_of_bader_electrons_with_the_hole": 0.17, "correction_for_the_hole's_images_already_included_eV": 2.6}}, {"line": "Zr 3d5/2", "atom": "Zr3", "which_is": "surface Zr bonded to 6 O, and to S of the species", "atoms_like_it_with_itself": 1, "bond_lengths_ang": {"O": [2.09, 2.09, 2.13, 2.17, 2.24, 2.29], "species S": [2.81]}, "height_over_the_clean_face's_outermost_heavy_atom_ang": -1.1, "binding_energy_eV": {"r²SCAN": 186.81, "HSE06": 186.85, "PBEsol": 186.48}, "shifts": [{"from": "the substrate's own line", "eV": {"r²SCAN": 0.08, "HSE06": 0.09, "PBEsol": 0.06}, "initial-state_part_in_r²SCAN_eV": 0.11, "final-state_part_in_r²SCAN_eV": -0.03}], "in_r²SCAN": {"bader_charge_without_and_with_the_hole_e": [2.62, 2.63], "correction_for_the_hole's_images_already_included_eV": 2.2}}], "agreement_of_the_functionals": {"shifts_whose_sign_they_agree_on": 2, "shifts_whose_sign_they_disagree_on": 0, "other_shifts_within_0.1_eV_of_zero_in_one_or_more": 1, "their_mean_span": "0.09 eV, or 16% of the shifts' mean size"}, "clean_face's_top_atoms'_binding_energies_in_r²SCAN_eV": ["Zr bonded to 6 O, 1.4 Å deep: 186.75", "Zr bonded to 7 O, 1.4 Å deep: 186.50"], "structure": {"about": "In Å, with z along the outward normal. The atoms with lines are numbered, and the rest of the species and the slab's nearest atoms follow.", "cell_ang": [[11.97, 0.0, 0.0], [-4.981, 11.115, 0.0], [0.0, 0.0, 22.0]], "atoms": ["S1 0.00 0.00 0.00", "C2 1.50 -0.97 0.32", "Zr3 -0.74 -0.52 -2.66", "H 1.85 -0.81 1.33", "H 1.27 -2.02 0.16", "H 2.29 -0.65 -0.37", "H 0.62 1.13 -0.46", "O 1.37 2.48 -1.57", "O -0.69 -0.90 -4.71", "O -1.94 -2.11 -2.03", "O 1.29 0.06 -2.88", "O 0.53 -2.28 -2.49", "O -2.77 -0.06 -3.49", "O -1.36 1.62 -2.11", "Zr 2.44 -1.75 -3.04", "O 4.31 -2.16 -2.12", "Zr -0.13 3.45 -2.50", "Zr 2.51 1.72 -3.05", "O 0.75 -4.85 -1.58", "Zr -3.81 -1.98 -3.01", "Zr -2.42 0.00 -5.61", "Zr -0.78 -3.97 -2.49", "O 4.37 1.64 -2.02", "Zr -3.22 1.97 -3.01"]}, "run_times": ["the ground state of a slab in VASP, in PBEsol and then r²SCAN and then HSE06, with its answer to a field (114 atoms): 2,683 s on 16 vCPUs (Intel Xeon).", "a core hole of a slab in VASP, in PBEsol and then r²SCAN and then HSE06, 3 runs (114 atoms): 1,690 to 2,479 s each on 16 vCPUs (AMD EPYC)."]}